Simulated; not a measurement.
{"series": "the step X–H → bare X + H in a nearby bond (X is the site's own atom), at the dangling bonds in a stack of SiO₂ on strained Si₀.₅Ge₀.₅(001)", "what_changes": "the site", "about": "These values are gathered from the members' own records, and the series may have further members that aren't given here. A pair of members is compared in the methods that have both. The methods disagree on it if two put it in opposite orders, each by more than any stated margin, and it's otherwise too close to tell if one is within that margin. Signs are counted likewise. A percentage is null where the mean size is within the margin. Agreement between methods doesn't show that they're right.", "quantities": [{"quantity": "the barrier from the start, in eV", "methods_and_checks": ["Plane-wave PAW DFT, with waves that fade out about a cutoff of 510 eV and end at 561, the one k-point (¼, ¼, ¼) and 0.01 eV of Gaussian smearing. A learned potential proposed each route, and r²SCAN and HSE06 each relaxed its ends and its elastic band, unless a member's note says otherwise. The other hybrids are single points on HSE06's path, and the other functionals on r²SCAN's. Each member has its own lowest route, so the partner atoms can differ, as well as what the series changes. A route has a start and an end. Each is this route's own local minimum, with the reactants or the products side by side, and their lowest form can lie well under it. Against 10 measured activation energies of H₂'s reaction with dangling bonds and of the H's loss, with zero-point terms, HSE06 was 0.35 eV off on average (16% of their size). That missed our marks, but beat predicting no change between like cases. The others' mean misses were: HISS 0.36 eV (17%), r²SCAN 0.39 eV (18%). At the Si and Ge of a channel, its barriers counted from H₂ in the gas were on average 0.33 eV too low (21%), and its energies to free an H atom 0.48 eV too high (18%). Some of the measured barriers count from H₂ dissolved in the oxide, which could move that first error by 0.1 eV (6%) either way. Those are all in Si, SiGe, SiC or SiO₂, and no other material's, passivant's or step's energy was checked. On SiO₂ on strained Si₀.₅Ge₀.₅(001): The disorder of so small a cell leaves a built-in field of about 0.5 V/nm in the film, in HSE06, which shifts its levels with depth."], "members": [{"member": "a dangling bond on Si, backed by one Ge, one O and one Si, at H111, 0.7 Å into the Si₀.₅Ge₀.₅ from interface 2, strained Si₀.₅Ge₀.₅(001) under SiO₂", "HSE06": 2.94, "HISS": 3.25, "r²SCAN": 2.87, "RPBE": 2.65}, {"member": "a dangling bond on Si, backed by two Si and one Ge (a centre of the Pb family), at H106, 0.9 Å into the Si₀.₅Ge₀.₅ from interface 1, strained Si₀.₅Ge₀.₅(001) under SiO₂", "note": "In HSE06 the path passes a well of at least 0.44 eV, so it is more than one step, and only one of its tops was climbed. In r²SCAN the path passes a well of at least 0.36 eV, so it is more than one step, and only one of its tops was climbed. In r²SCAN another route's end, with the products placed otherwise, lies 0.16 eV under this one's, so the barrier from there is that much higher.", "HSE06": 2.57, "HISS": 2.85, "r²SCAN": 2.48, "RPBE": 2.31}, {"member": "a dangling bond on Si, backed by two Si and one Ge (a model of the Pb1 centre), at H109, 1.0 Å into the Si₀.₅Ge₀.₅ from interface 1, strained Si₀.₅Ge₀.₅(001) under SiO₂", "HSE06": 2.65, "HISS": 2.92, "r²SCAN": 2.57, "RPBE": 2.39}], "agreement": {"margin": 0.05, "all methods": {"on_each_member's_sign": {"agree": 3, "disagree": 0}, "on_each_pair's_order": {"agree": 3, "disagree": 0}}, "HISS against HSE06": {"on_each_member's_sign": {"agree": 3, "disagree": 0}, "on_each_pair's_order": {"agree": 3, "disagree": 0}, "mean_difference": 0.287, "mean_absolute_difference_as_percent_of_the_mean_size": 10.5, "mean_absolute_difference_in_changes_between_members_as_percent_of_their_mean_size": 10.8}, "r²SCAN against HSE06": {"on_each_member's_sign": {"agree": 3, "disagree": 0}, "on_each_pair's_order": {"agree": 3, "disagree": 0}, "mean_difference": -0.08, "mean_absolute_difference_as_percent_of_the_mean_size": 2.9, "mean_absolute_difference_in_changes_between_members_as_percent_of_their_mean_size": 5.4}, "RPBE against HSE06": {"on_each_member's_sign": {"agree": 3, "disagree": 0}, "on_each_pair's_order": {"agree": 3, "disagree": 0}, "mean_difference": -0.27, "mean_absolute_difference_as_percent_of_the_mean_size": 9.9, "mean_absolute_difference_in_changes_between_members_as_percent_of_their_mean_size": 8.1}}}, {"quantity": "the reverse barrier, in eV", "methods_and_checks": ["Plane-wave PAW DFT, with waves that fade out about a cutoff of 510 eV and end at 561, the one k-point (¼, ¼, ¼) and 0.01 eV of Gaussian smearing. A learned potential proposed each route, and r²SCAN and HSE06 each relaxed its ends and its elastic band, unless a member's note says otherwise. The other hybrids are single points on HSE06's path, and the other functionals on r²SCAN's. Each member has its own lowest route, so the partner atoms can differ, as well as what the series changes. A route has a start and an end. Each is this route's own local minimum, with the reactants or the products side by side, and their lowest form can lie well under it. Against 10 measured activation energies of H₂'s reaction with dangling bonds and of the H's loss, with zero-point terms, HSE06 was 0.35 eV off on average (16% of their size). That missed our marks, but beat predicting no change between like cases. The others' mean misses were: HISS 0.36 eV (17%), r²SCAN 0.39 eV (18%). At the Si and Ge of a channel, its barriers counted from H₂ in the gas were on average 0.33 eV too low (21%), and its energies to free an H atom 0.48 eV too high (18%). Some of the measured barriers count from H₂ dissolved in the oxide, which could move that first error by 0.1 eV (6%) either way. Those are all in Si, SiGe, SiC or SiO₂, and no other material's, passivant's or step's energy was checked. On SiO₂ on strained Si₀.₅Ge₀.₅(001): The disorder of so small a cell leaves a built-in field of about 0.5 V/nm in the film, in HSE06, which shifts its levels with depth."], "members": [{"member": "a dangling bond on Si, backed by one Ge, one O and one Si, at H111, 0.7 Å into the Si₀.₅Ge₀.₅ from interface 2, strained Si₀.₅Ge₀.₅(001) under SiO₂", "HSE06": 0.76, "HISS": 0.84, "r²SCAN": 0.76, "RPBE": 0.68}, {"member": "a dangling bond on Si, backed by two Si and one Ge (a centre of the Pb family), at H106, 0.9 Å into the Si₀.₅Ge₀.₅ from interface 1, strained Si₀.₅Ge₀.₅(001) under SiO₂", "note": "In HSE06 the path passes a well of at least 0.44 eV, so it is more than one step, and only one of its tops was climbed. In r²SCAN the path passes a well of at least 0.36 eV, so it is more than one step, and only one of its tops was climbed. In r²SCAN another route's end, with the products placed otherwise, lies 0.16 eV under this one's, so the barrier from there is that much higher.", "HSE06": 0.61, "HISS": 0.71, "r²SCAN": 0.59, "RPBE": 0.53}, {"member": "a dangling bond on Si, backed by two Si and one Ge (a model of the Pb1 centre), at H109, 1.0 Å into the Si₀.₅Ge₀.₅ from interface 1, strained Si₀.₅Ge₀.₅(001) under SiO₂", "HSE06": 0.67, "HISS": 0.77, "r²SCAN": 0.65, "RPBE": 0.57}], "agreement": {"margin": 0.05, "all methods": {"on_each_member's_sign": {"agree": 3, "disagree": 0}, "on_each_pair's_order": {"agree": 2, "disagree": 0, "too_close_to_tell": 1}}, "HISS against HSE06": {"on_each_member's_sign": {"agree": 3, "disagree": 0}, "on_each_pair's_order": {"agree": 3, "disagree": 0}, "mean_difference": 0.0933, "mean_absolute_difference_as_percent_of_the_mean_size": 13.7, "mean_absolute_difference_in_changes_between_members_as_percent_of_their_mean_size": 13.3}, "r²SCAN against HSE06": {"on_each_member's_sign": {"agree": 3, "disagree": 0}, "on_each_pair's_order": {"agree": 3, "disagree": 0}, "mean_difference": -0.0133, "mean_absolute_difference_as_percent_of_the_mean_size": 2.0, "mean_absolute_difference_in_changes_between_members_as_percent_of_their_mean_size": 13.3}, "RPBE against HSE06": {"on_each_member's_sign": {"agree": 3, "disagree": 0}, "on_each_pair's_order": {"agree": 2, "disagree": 0, "too_close_to_tell": 1}, "mean_difference": -0.0867, "mean_absolute_difference_as_percent_of_the_mean_size": 12.7, "mean_absolute_difference_in_changes_between_members_as_percent_of_their_mean_size": 13.3}}}, {"quantity": "the reaction energy, in eV", "methods_and_checks": ["Plane-wave PAW DFT, with waves that fade out about a cutoff of 510 eV and end at 561, the one k-point (¼, ¼, ¼) and 0.01 eV of Gaussian smearing. A learned potential proposed each route, and r²SCAN and HSE06 each relaxed its ends and its elastic band, unless a member's note says otherwise. The other hybrids are single points on HSE06's path, and the other functionals on r²SCAN's. Each member has its own lowest route, so the partner atoms can differ, as well as what the series changes. A route has a start and an end. Each is this route's own local minimum, with the reactants or the products side by side, and their lowest form can lie well under it. Against 10 measured activation energies of H₂'s reaction with dangling bonds and of the H's loss, with zero-point terms, HSE06 was 0.35 eV off on average (16% of their size). That missed our marks, but beat predicting no change between like cases. The others' mean misses were: HISS 0.36 eV (17%), r²SCAN 0.39 eV (18%). At the Si and Ge of a channel, its barriers counted from H₂ in the gas were on average 0.33 eV too low (21%), and its energies to free an H atom 0.48 eV too high (18%). Some of the measured barriers count from H₂ dissolved in the oxide, which could move that first error by 0.1 eV (6%) either way. Those are all in Si, SiGe, SiC or SiO₂, and no other material's, passivant's or step's energy was checked. On SiO₂ on strained Si₀.₅Ge₀.₅(001): The disorder of so small a cell leaves a built-in field of about 0.5 V/nm in the film, in HSE06, which shifts its levels with depth."], "members": [{"member": "a dangling bond on Si, backed by one Ge, one O and one Si, at H111, 0.7 Å into the Si₀.₅Ge₀.₅ from interface 2, strained Si₀.₅Ge₀.₅(001) under SiO₂", "HSE06": 2.18, "HISS": 2.4, "r²SCAN": 2.11, "RPBE": 1.97}, {"member": "a dangling bond on Si, backed by two Si and one Ge (a centre of the Pb family), at H106, 0.9 Å into the Si₀.₅Ge₀.₅ from interface 1, strained Si₀.₅Ge₀.₅(001) under SiO₂", "note": "In HSE06 the path passes a well of at least 0.44 eV, so it is more than one step, and only one of its tops was climbed. In r²SCAN the path passes a well of at least 0.36 eV, so it is more than one step, and only one of its tops was climbed. In r²SCAN another route's end, with the products placed otherwise, lies 0.16 eV under this one's, so the barrier from there is that much higher.", "HSE06": 1.95, "HISS": 2.14, "r²SCAN": 1.88, "RPBE": 1.78}, {"member": "a dangling bond on Si, backed by two Si and one Ge (a model of the Pb1 centre), at H109, 1.0 Å into the Si₀.₅Ge₀.₅ from interface 1, strained Si₀.₅Ge₀.₅(001) under SiO₂", "HSE06": 1.98, "HISS": 2.15, "r²SCAN": 1.92, "RPBE": 1.82}], "agreement": {"margin": 0.05, "all methods": {"on_each_member's_sign": {"agree": 3, "disagree": 0}, "on_each_pair's_order": {"agree": 2, "disagree": 0, "too_close_to_tell": 1}}, "HISS against HSE06": {"on_each_member's_sign": {"agree": 3, "disagree": 0}, "on_each_pair's_order": {"agree": 2, "disagree": 0, "too_close_to_tell": 1}, "mean_difference": 0.193, "mean_absolute_difference_as_percent_of_the_mean_size": 9.5, "mean_absolute_difference_in_changes_between_members_as_percent_of_their_mean_size": 21.7}, "r²SCAN against HSE06": {"on_each_member's_sign": {"agree": 3, "disagree": 0}, "on_each_pair's_order": {"agree": 2, "disagree": 0, "too_close_to_tell": 1}, "mean_difference": -0.0667, "mean_absolute_difference_as_percent_of_the_mean_size": 3.3, "mean_absolute_difference_in_changes_between_members_as_percent_of_their_mean_size": 4.3}, "RPBE against HSE06": {"on_each_member's_sign": {"agree": 3, "disagree": 0}, "on_each_pair's_order": {"agree": 2, "disagree": 0, "too_close_to_tell": 1}, "mean_difference": -0.18, "mean_absolute_difference_as_percent_of_the_mean_size": 8.8, "mean_absolute_difference_in_changes_between_members_as_percent_of_their_mean_size": 21.7}}}, {"quantity": "the top's height over the separated reactants, with the site neutral, any molecule in the gas and any carrier at the band edge of Si₀.₅Ge₀.₅, in eV", "methods_and_checks": ["Plane-wave PAW DFT, with waves that fade out about a cutoff of 510 eV and end at 561, the one k-point (¼, ¼, ¼) and 0.01 eV of Gaussian smearing. A learned potential proposed each route, and r²SCAN and HSE06 each relaxed its ends and its elastic band, unless a member's note says otherwise. The other hybrids are single points on HSE06's path, and the other functionals on r²SCAN's. Each member has its own lowest route, so the partner atoms can differ, as well as what the series changes. A route has a start and an end. Each is this route's own local minimum, with the reactants or the products side by side, and their lowest form can lie well under it. Against 10 measured activation energies of H₂'s reaction with dangling bonds and of the H's loss, with zero-point terms, HSE06 was 0.35 eV off on average (16% of their size). That missed our marks, but beat predicting no change between like cases. The others' mean misses were: HISS 0.36 eV (17%), r²SCAN 0.39 eV (18%). At the Si and Ge of a channel, its barriers counted from H₂ in the gas were on average 0.33 eV too low (21%), and its energies to free an H atom 0.48 eV too high (18%). Some of the measured barriers count from H₂ dissolved in the oxide, which could move that first error by 0.1 eV (6%) either way. Those are all in Si, SiGe, SiC or SiO₂, and no other material's, passivant's or step's energy was checked. On SiO₂ on strained Si₀.₅Ge₀.₅(001): The disorder of so small a cell leaves a built-in field of about 0.5 V/nm in the film, in HSE06, which shifts its levels with depth."], "members": [{"member": "a dangling bond on Si, backed by one Ge, one O and one Si, at H111, 0.7 Å into the Si₀.₅Ge₀.₅ from interface 2, strained Si₀.₅Ge₀.₅(001) under SiO₂", "HSE06": 2.94, "HISS": 3.25, "r²SCAN": 2.87, "RPBE": 2.65}, {"member": "a dangling bond on Si, backed by two Si and one Ge (a centre of the Pb family), at H106, 0.9 Å into the Si₀.₅Ge₀.₅ from interface 1, strained Si₀.₅Ge₀.₅(001) under SiO₂", "note": "In HSE06 the path passes a well of at least 0.44 eV, so it is more than one step, and only one of its tops was climbed. In r²SCAN the path passes a well of at least 0.36 eV, so it is more than one step, and only one of its tops was climbed. In r²SCAN another route's end, with the products placed otherwise, lies 0.16 eV under this one's, so the barrier from there is that much higher.", "HSE06": 2.57, "HISS": 2.85, "r²SCAN": 2.48, "RPBE": 2.31}, {"member": "a dangling bond on Si, backed by two Si and one Ge (a model of the Pb1 centre), at H109, 1.0 Å into the Si₀.₅Ge₀.₅ from interface 1, strained Si₀.₅Ge₀.₅(001) under SiO₂", "HSE06": 2.65, "HISS": 2.92, "r²SCAN": 2.57, "RPBE": 2.39}], "agreement": {"margin": 0.05, "all methods": {"on_each_member's_sign": {"agree": 3, "disagree": 0}, "on_each_pair's_order": {"agree": 3, "disagree": 0}}, "HISS against HSE06": {"on_each_member's_sign": {"agree": 3, "disagree": 0}, "on_each_pair's_order": {"agree": 3, "disagree": 0}, "mean_difference": 0.287, "mean_absolute_difference_as_percent_of_the_mean_size": 10.5, "mean_absolute_difference_in_changes_between_members_as_percent_of_their_mean_size": 10.8}, "r²SCAN against HSE06": {"on_each_member's_sign": {"agree": 3, "disagree": 0}, "on_each_pair's_order": {"agree": 3, "disagree": 0}, "mean_difference": -0.08, "mean_absolute_difference_as_percent_of_the_mean_size": 2.9, "mean_absolute_difference_in_changes_between_members_as_percent_of_their_mean_size": 5.4}, "RPBE against HSE06": {"on_each_member's_sign": {"agree": 3, "disagree": 0}, "on_each_pair's_order": {"agree": 3, "disagree": 0}, "mean_difference": -0.27, "mean_absolute_difference_as_percent_of_the_mean_size": 9.9, "mean_absolute_difference_in_changes_between_members_as_percent_of_their_mean_size": 8.1}}}]}